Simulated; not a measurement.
{"formula": "C21H16ClNO", "space_group": "P-1", "property": "refractive index and optical absorption", "method": {"name": "r²SCAN+rVV10 by independent particles, moved to HSE06's gap, without excitons, local fields, phonons or spin–orbit coupling", "program": "dft", "known_error": "In our tests on three crystals of molecules or rare-gas atoms the refractive index was 6 to 9% too high, partly because their relaxed cells are denser than the measured ones."}, "notes": ["Local fields, which are strong in a molecule or a molecular ion, would lower the index most along its bonds, and can halve the birefringence, though they hardly changed a carbonate's.", "The onsets rest on HSE06's gap, which is too narrow in such crystals, and leave out excitons, which lower a real edge and so take back much of that error, or reverse it. In our two tests, that gap lay 0.3 and 0.4 eV above the measured edge of absorption.", "Coordinates of k are in the reciprocal axes of the conventional cell.", "The remaining notes are on the crystal's structure and ground state.", "In a crystal of molecules, the gap in r²SCAN+rVV10 was typically 35 to 45% narrower than by G₀W₀ in our tests."], "structure": {"cell": {"a": 8.257, "b": 9.712, "c": 10.934, "alpha": 86.14, "beta": 75.44, "gamma": 69.49}, "sites": [["C", "2i", 0.0258, 0.1462, 0.3911], ["C", "2i", 0.0375, 0.0036, 0.2154], ["C", "2i", 0.0418, 0.9416, 0.6619], ["C", "2i", 0.1724, 0.1794, 0.3205], ["C", "2i", 0.182, 0.0395, 0.143], ["C", "2i", 0.1742, 0.4343, 0.6419], ["C", "2i", 0.1846, 0.3189, 0.7252], ["C", "2i", 0.2486, 0.1283, 0.1962], ["C", "2i", 0.2494, 0.6153, 0.0281], ["C", "2i", 0.2547, 0.9912, 0.0091], ["C", "2i", 0.2753, 0.0932, 0.9174], ["C", "2i", 0.276, 0.4892, 0.0995], ["C", "2i", 0.3091, 0.4193, 0.5325], ["C", "2i", 0.3045, 0.729, 0.0536], ["C", "2i", 0.3267, 0.1857, 0.6976], ["C", "2i", 0.3342, 0.0598, 0.7846], ["C", "2i", 0.3587, 0.4746, 0.198], ["C", "2i", 0.3879, 0.712, 0.1528], ["C", "2i", 0.4145, 0.5866, 0.2244], ["C", "2i", 0.452, 0.2871, 0.5044], ["C", "2i", 0.4591, 0.1697, 0.5854], ["H", "2i", 0.0147, 0.0647, 0.8263], ["H", "2i", 0.0347, 0.8125, 0.5123], ["H", "2i", 0.0618, 0.5363, 0.6631], ["H", "2i", 0.0798, 0.3314, 0.8109], ["H", "2i", 0.1571, 0.9668, 0.6086], ["H", "2i", 0.2287, 0.2436, 0.3633], ["H", "2i", 0.2312, 0.4038, 0.0772], ["H", "2i", 0.2345, 0.206, 0.9489], ["H", "2i", 0.302, 0.5108, 0.4691], ["H", "2i", 0.3143, 0.8345, 0.8798], ["H", "2i", 0.3636, 0.1533, 0.1414], ["H", "2i", 0.3825, 0.3749, 0.252], ["H", "2i", 0.4355, 0.7972, 0.1712], ["H", "2i", 0.4842, 0.5751, 0.2983], ["H", "2i", 0.4327, 0.9349, 0.4363], ["H", "2i", 0.4434, 0.726, 0.5815], ["O", "2i", 0.3868, 0.9324, 0.739], ["N", "2i", 0.2846, 0.8511, 0.9758], ["Cl", "2i", 0.1477, 0.6312, 0.9046]], "relaxed_in": "r²SCAN+rVV10", "starting_structure": "a measured one from the Crystallography Open Database"}, "values": {"refractive_index_at_long_wavelengths": 1.86, "electronic_permittivity": 3.47, "refractive_index_at_589_nm": 1.96, "refractive_index_at_589_nm_by_polarisation": {"at 20° from a": 1.74, "at 38° from b": 1.92, "at 43° from c": 2.19}, "birefringence_at_long_wavelengths": 0.332, "birefringence_at_589_nm": 0.453, "abbe_number": 10, "onset_of_direct_absorption_at_1_per_μm_eV": 3.27, "onset_above_band_gap_eV": 0.05, "onset_of_direct_absorption_at_10_per_μm_eV": 3.3, "direct_absorption_at_589_nm_per_μm": 0, "efficiency_of_an_ideal_solar_cell_0.5_μm_thick_by_direct_absorption_percent": 2.0}, "ground_state": {"method": "r²SCAN+rVV10", "program": "dft", "energy_above_hull_meV_per_atom": 223, "magnetic_order": "none"}, "notes_on_the_results": {"notes": ["Every transition is moved up by 0.69 eV, which makes the least direct gap 3.27 eV, as in HSE06. The band gap in HSE06 is 3.22 eV, and without phonons nothing is absorbed between the two.", "The transition across r²SCAN+rVV10's least direct gap, at a point near k = (0.3, 0.62, −0.39), is weak: its Kane energy 2|p|²/m is 0.36 eV, as a mean over polarisations. The first transition at that point whose mean Kane energy is 1 eV or more lies 0.13 eV higher. But absorption is strong just above that gap, so the transition across the least direct gap doesn't describe the edge.", "Some polarisation reaches 1 per μm at 3.27 eV, and at 4.12 eV all of them do, a spread of 0.85 eV. The first polarisation lies at 47° from c and the last at 15° from b, 51° apart. In between, the strongest absorption falls back to 0.00 per μm, at 3.71 eV.", "Up to 10 eV, the mean ε₂, smoothed by 0.1 eV, has peaks of 4.0 at 3.4 eV, 2.1 at 4.6 eV and 5.7 at 6.0 eV.", "The remaining notes are on the crystal's structure and ground state.", "Its volume ends 8% smaller than in the measured structure from which it began. The calculation leaves out thermal and zero-point expansion."]}, "run_times": {"this_property": ["HSE06 single point with band energies (80 atoms, 12 k-points, bands at 7 k-points): 52 s on 32 vCPUs (Intel Xeon).", "r²SCAN+rVV10 single point with independent-particle optics (80 atoms, 24 k-points, 12-point k-mesh for the optics, 310 bands, k·p interpolation between the k-points): 86 s on 16 vCPUs (Intel Xeon).", "r²SCAN+rVV10 single point with independent-particle optics (80 atoms, 24 k-points, 1 k-point for the optics, 112 empty bands): 54 s on 16 vCPUs (Intel Xeon).", "Together these used 65 vCPU-minutes."]}}